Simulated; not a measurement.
{"reaction": "TeMe(OtBu) → TeMe + OtBu", "what": "Loss of OtBu from (tert-butoxo)(methyl)tellurium as a radical, in the gas", "ligands": {"Me": "methyl", "OtBu": "tert-butoxo"}, "about": "Each species is calculated as one uncharged molecule in vacuum, in its lowest form found, whatever its form in a real solid, liquid or vapour. Molecules are chosen to fill series, and some have never been made.", "series": ["Loss of OtBu from MMe(OtBu) as a radical, in the gas", "Loss of X from TeMeX as a radical, in the gas", "Loss of OtBu from Te(OtBu)Z as a radical, in the gas"], "method": {"program": "The DFT code, in Gaussian basis sets, with all electrons and scalar relativity (X2C).", "structures": "Shapes, conformers and spins were searched with the learned potential OrbMol-v2. The lowest few of each spin were then relaxed in PBE0-D3(BJ), which also gave the harmonic vibrations. That used x2c-TZVPPall on C and H, and the energies' basis on other atoms.", "energies": "Single points on those structures, each with a search for lower electronic states, in x2c-TZVPPall (quadruple zeta from K on) with added diffuse functions, and with no counterpoise correction. Open shells are unrestricted, and so is a singlet where that lowers it. Each species has the spin that is lowest in ωB97M-V, which is the main method. ωB97M(2) is a double hybrid.", "CCSD(T)": "On restricted Hartree–Fock orbitals, in x2c-TZVPPall, plus MP2's change on going to x2c-QZVPPall with added diffuse functions. Hf to Hg instead have cc-pwCVTZ-PP and cc-pwCVQZ-PP, with core potentials. The valence is correlated, with any shells just under it, and the rest is frozen. It isn't extrapolated to a complete basis.", "thermal_terms": "An ideal gas at 1 bar, of rigid rotors with PBE0-D3(BJ)'s unscaled harmonic vibrations. The entropy of modes under about 100 cm⁻¹ is damped by Grimme's formula. Only one conformer counts, so entropies and free energies of floppy molecules are rough. All the methods share these terms, and the spin–orbit shift.", "charges_and_bond_orders": "Intrinsic charges and spin populations come from the DFT code's own form of intrinsic atomic orbitals, and bond orders are Wiberg–Mayer indices in similar orbitals.", "spin_orbit_coupling": "Its shift is that of self-consistent two-component PBE0, in a triple-zeta basis with spin–orbit core potentials on heavy atoms. A light degenerate radical has its first-order lowering instead, and a free F, Cl or Br atom has its hydride's shift plus that lowering (an atom's from the DFT code's built-in PBE atom)."}, "check_against_measurements": "This reaction counts as unchecked, as the check had too few cases like it. On 36 measured main-group bond enthalpies (nearly all to H, halogens or alkyls, and none of them to Ga or In), ωB97M-V is off by a mean of 10 kJ/mol (3.1%), and passes the marks that were set beforehand.", "check_of_the_search": "Of 139 random reactions that were searched again, with 2.5 times the effort and other random starts, 0 of 263 species and 2 of 32 saddles came out over 4 kJ/mol lower. The largest fall in a barrier was 41 kJ/mol (13%). The reaction enthalpies moved by a mean of 0.1 kJ/mol (0.04%). That leaves out 1 whose repeat hadn't ended.", "doubts": ["TeMe has a degenerate ground state, whose spin–orbit lowering (about 22 kJ/mol to first order) is treated only roughly, and may be missed in part or wholly. Every method shares that error."], "products_less_reactants": {"enthalpy_at_298_K_kJ_per_mol": {"ωB97M-V": 211.5, "PBE0-D3(BJ)": 205.1, "r²SCAN-D4": 199.6, "ωB97M(2)": 224.7, "CCSD(T)": 223.5}, "agreement": "The 5 values agree on its sign. They span 25 kJ/mol, or 12% of ωB97M-V's.", "its_parts_kJ_per_mol": {"ωB97M-V electronic energy": 245.5, "spin–orbit shift": -23.2, "PBE0-D3(BJ) zero-point energy": -12.8, "heating to 298 K": 2.0}, "PBE0-D3(BJ)_entropy_at_298_K_J_per_mol_K": 166, "ωB97M-V_Gibbs_energy_at_1_bar_kJ_per_mol": {"298 K": 162, "500 K": 127, "700 K": 92}, "D3(BJ)_dispersion's_part_of_PBE0's_value_kJ_per_mol": 15.1}, "the_broken_bond_in_PBE0-D3(BJ)": {"ligand": "OtBu", "distances_Å": {"Te–O": 1.962}, "bond_order": 0.81, "relaxed_force_constant_N_per_m": 304, "ligand's_intrinsic_charge_e": -0.42, "ligand's_Bader_charge_e": -0.56, "electronic_energy_to_part_the_unrelaxed_fragments_kJ_per_mol": 245, "their_relaxation_afterwards_kJ_per_mol": {"the rest": 0, "the ligand": -6}}, "ceilings_on_the_rate": {"method": "A rough ceiling, as no path was searched: the equilibrium constant, times the rate at which the two products would rejoin if every collision of hard spheres 5 Å across did so, and at most kT/h. A barrier to rejoining, a change of spin or the need to line up makes the real rate lower, perhaps by powers of ten. It's the forward rate alone, in the high-pressure limit, so a small molecule at a reactor's pressure can be far slower, and a surface far faster. The rates aren't checked against measurements, and an error of 10 kJ/mol changes one 8-fold at 300 °C. The methods share their entropies, whose error can be tenfold too, and isn't in the spread.", "200 °C": {"log10_of_the_rate_per_s": {"ωB97M-V": -4.8, "PBE0-D3(BJ)": -4.1, "r²SCAN-D4": -3.4, "ωB97M(2)": -6.2, "CCSD(T)": -6.1}, "spread_across_methods_in_powers_of_ten": 2.8, "in_ωB97M-V": {"set_by": "the products' parting", "ΔH_kJ_per_mol": 210, "log10_of_the_prefactor_of_exp(−ΔH/RT)_per_s": 18.5}}, "300 °C": {"log10_of_the_rate_per_s": {"ωB97M-V": -0.7, "PBE0-D3(BJ)": -0.1, "r²SCAN-D4": 0.4, "ωB97M(2)": -1.9, "CCSD(T)": -1.8}, "spread_across_methods_in_powers_of_ten": 2.3, "in_ωB97M-V": {"set_by": "the products' parting", "ΔH_kJ_per_mol": 209, "log10_of_the_prefactor_of_exp(−ΔH/RT)_per_s": 18.4}}, "400 °C": {"log10_of_the_rate_per_s": {"ωB97M-V": 2.2, "PBE0-D3(BJ)": 2.7, "r²SCAN-D4": 3.1, "ωB97M(2)": 1.2, "CCSD(T)": 1.3}, "spread_across_methods_in_powers_of_ten": 1.9, "in_ωB97M-V": {"set_by": "the products' parting", "ΔH_kJ_per_mol": 208, "log10_of_the_prefactor_of_exp(−ΔH/RT)_per_s": 18.3}}}, "species": [{"species": "TeMe(OtBu)", "name": "(tert-butoxo)(methyl)tellurium", "formula": "C5H12OTe", "spin": "singlet", "starts_relaxed": {"by the learned potential": 32, "by DFT, until clearly higher": 1}, "in_PBE0-D3(BJ)": {"bonds_to_the_centre": [{"ligand": "Me", "count": 1, "distances_Å": {"Te–C": 2.128}, "bond_order": 0.98, "relaxed_force_constant_N_per_m": 220, "ligand's_intrinsic_charge_e": -0.15}, {"ligand": "OtBu", "count": 1, "distances_Å": {"Te–O": 1.962}, "bond_order": 0.81, "relaxed_force_constant_N_per_m": 304, "ligand's_intrinsic_charge_e": -0.42}], "angles_degrees": {"C–Te–O": [96]}, "centre's_charge_e": {"intrinsic": 0.57, "Bader": 0.78}, "dipole_moment_D": 1.49, "highest_filled_level_eV": -5.78, "orbital_gap_eV": 4.62, "zero_point_energy_kJ_per_mol": 425.1, "entropy_at_298_K_J_per_mol_K": 419, "strongest_harmonic_infrared_bands_[cm⁻¹,km/mol]": [[937, 55], [1210, 109], [1387, 53], [3121, 40], [3137, 52]], "atoms_Å": "Te 0.000 0.000 0.000; C -1.850 -0.447 0.952; H -1.774 -1.444 1.382; H -2.086 0.290 1.715; H -2.617 -0.444 0.178; C 2.588 1.313 1.793; C 1.654 0.314 2.455; C 0.526 1.027 3.182; C 2.424 -0.581 3.415; O 1.137 -0.606 1.480; H 3.041 1.972 2.537; H 2.042 1.935 1.081; H 3.385 0.790 1.262; H -0.044 1.650 2.488; H -0.148 0.303 3.643; H 0.924 1.676 3.964; H 2.881 0.013 4.208; H 1.754 -1.313 3.867; H 3.210 -1.116 2.881"}}, {"species": "TeMe", "name": "methyltellurium", "formula": "CH3Te", "spin": "doublet", "⟨S²⟩_in_ωB97M-V": 0.753, "starts_relaxed": {"by the learned potential": 16, "by DFT, until clearly higher": 3}, "in_PBE0-D3(BJ)": {"bonds_to_the_centre": [{"ligand": "Me", "count": 1, "distances_Å": {"Te–C": 2.135}, "bond_order": 1.03, "relaxed_force_constant_N_per_m": 219, "ligand's_intrinsic_charge_e": -0.12}], "centre's_charge_e": {"intrinsic": 0.12, "Bader": 0.19}, "centre's_intrinsic_spin_population": 1.0, "dipole_moment_D": 1.29, "highest_filled_level_eV": -5.91, "orbital_gap_eV": 2.19, "zero_point_energy_kJ_per_mol": 91.1, "entropy_at_298_K_J_per_mol_K": 263, "strongest_harmonic_infrared_bands_[cm⁻¹,km/mol]": [[441, 16], [544, 4], [1250, 7], [1456, 10], [3070, 5]], "atoms_Å": "Te 0.000 0.000 0.000; C -0.967 1.304 1.387; H -1.546 2.053 0.854; H -0.231 1.764 2.041; H -1.639 0.683 1.980"}}, {"species": "OtBu", "name": "tert-butoxyl radical", "formula": "C4H9O", "smiles": "CC(C)(C)[O]", "spin": "doublet", "⟨S²⟩_in_ωB97M-V": 0.754}], "run_times": ["search over shapes, conformers and spins, with the learned potential OrbMol-v2, 3 runs (5 to 19 atoms): 17 to 115 s each on 4 vCPUs (AMD EPYC, Intel Xeon).", "PBE0-D3(BJ) relaxations and vibrations, in the DFT code (19 atoms): 160 s on 8 vCPUs (AMD EPYC).", "single points in four functionals, with PBE0's charges and bond orders, in the DFT code (19 atoms): 217 s on 8 vCPUs (AMD EPYC).", "PBE0-D3(BJ) relaxations and vibrations, in the DFT code, 2 runs (5 to 14 atoms): 50 to 118 s each on 4 vCPUs (AMD EPYC).", "single points in four functionals, with PBE0's charges and bond orders, in the DFT code, 2 runs (5 to 14 atoms): 47 to 85 s each on 4 vCPUs (AMD EPYC).", "PBE0 single points without and with spin–orbit coupling, in the DFT code (19 atoms): 14 s on 8 vCPUs (AMD EPYC).", "CCSD(T) in a triple-zeta basis, and MP2 in a quadruple-zeta one, in the DFT code, 2 runs (14 to 19 atoms): 158 to 380 s each on 16 vCPUs (AMD EPYC).", "PBE0 single points without and with spin–orbit coupling, in the DFT code, 2 runs (5 to 14 atoms): 15 to 50 s each on 4 vCPUs (AMD EPYC).", "CCSD(T) in a triple-zeta basis, and MP2 in a quadruple-zeta one, in the DFT code (5 atoms): 40 s on 8 vCPUs (AMD EPYC).", "PBE0-D3(BJ) single points of the two unrelaxed fragments, in the DFT code (5 atoms): 15 s on 4 vCPUs (AMD EPYC)."]}